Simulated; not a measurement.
{"formula": "TiBrCl", "space_group": "Pmn2_1", "property": "one free layer's structure and bands, and the energy to peel it off the crystal", "method": {"name": "r²SCAN+U+rVV10 (U = 1.4 eV on Ti), with HSE06 for the gap that is marked so", "program": "dft", "known_error": "Layers with moments or a Hubbard U are all but untested against measurement, and in our tests of r²SCAN+rVV10 on others its exfoliation energies lay within the wide scatter of measurements for three crystals and 35% under the one measurement for a fourth, the gaps of 11 monolayers were on average a fifth narrower than tunnelling spectra give on a substrate (which itself narrows them), and the ionisation energies of three dichalcogenides were within 0.15 eV of the usual values on a substrate, so that with the narrow gaps their affinities came out 0.4 to 0.6 eV too large, while wide-gap BN's ionisation energy was 1.5 eV too small. Those tests were all without HSE06."}, "notes": ["The gap is called direct or indirect in the zone of the layer's magnetic cell.", "Here k is in the reciprocal vectors of the layer's cell.", "The layer's gap and levels depend on the Hubbard U, and on the program: in our tests on three such layers, two programs' gaps differed by 0.03 to 0.5 eV.", "The layer's values leave out spin–orbit coupling.", "The free layer keeps the order of spins that it has within the crystal, and no other was tried.", "The shortest contact between the crystal's layers is Br–Cl.", "The layer was relaxed with about 14 Å of vacuum between its images, keeping its symmetry, and wasn't tested for distortions or unstable vibrations. Its cell is converged to about 0.3% by its stress, with any steps made between relaxations in fixed cells.", "The space group and the ground state are the bulk crystal's, as are the sizes of the errors in the later notes, though their warnings about the method hold for the layer too.", "The remaining notes are on the crystal's structure and ground state.", "In our tests on five chlorides and bromides, the gap in r²SCAN with a U was up to 1.5 eV too narrow.", "r²SCAN+U+rVV10 can choose the wrong magnetic order, or give one to a crystal that really has none."], "caution": "Some of these results are doubtful; see the notes after them.", "structure": {"free_layer": {"layer_group_in_its_standard_setting": "p-1", "cell": {"a": 7.612, "b": 7.576, "gamma": 119.97}, "columns": ["element", "x", "y", "height_Å", "moment_within_its_sphere_μB"], "atoms": [["Ti", 0.0021, 0.2475, -0.009, 1.55], ["Ti", 0.5021, 0.7475, -0.009, -1.55], ["Ti", 0.4979, 0.2525, 0.009, 1.55], ["Ti", 0.9979, 0.7525, 0.009, -1.55], ["Br", 0.332, 0.915, -1.557, 0.0], ["Br", 0.832, 0.415, -1.557, 0.0], ["Br", 0.1679, 0.585, 1.557, 0.0], ["Br", 0.668, 0.085, 1.557, 0.0], ["Cl", 0.332, 0.4145, -1.368, 0.0], ["Cl", 0.832, 0.9145, -1.368, 0.0], ["Cl", 0.168, 0.0854, 1.369, 0.0], ["Cl", 0.668, 0.5854, 1.369, 0.0]], "relaxed_in": "r²SCAN+U+rVV10 (U = 1.4 eV on Ti)"}, "bulk_crystal": {"cell": {"a": 3.802, "b": 6.575, "c": 12.144}, "sites": [["Ti", "2a", 0, -0.0752, -0.0024], ["Ti", "2a", 0, 0.5647, 0.5], ["Br", "2a", 0, 0.2641, 0.8715], ["Br", "2a", 0, 0.903, 0.626], ["Cl", "2a", 0, 0.2381, 0.3859], ["Cl", "2a", 0, 0.5974, 0.1117]], "relaxed_in": "r²SCAN+U+rVV10 (U = 1.4 eV on Ti)", "starting_structure": "a calculated one from the Open Quantum Materials Database"}}, "values": {"exfoliation_energy_meV_per_Å2": 12.3, "exfoliation_energy_meV_per_atom": 51, "layer_band_gap_eV": 2.15, "layer_gap_is_direct": null, "layer_least_direct_gap_eV": 2.22, "layer_least_direct_gap_at": "Γ", "layer_band_gap_hse06_eV": 2.67, "layer_ionisation_energy_eV": 5.28, "layer_electron_affinity_eV": 3.13, "layer_magnetic_order": "antiferromagnetic", "layer_thickness_between_outermost_nuclei_Å": 3.11, "layer_strain_when_freed_percent": {"least": -0.3, "greatest": 0.2}, "layer_spacing_in_the_crystal_Å": 6.07, "shortest_contact_between_layers_Å": 3.79}, "ground_state": {"method": "r²SCAN+U+rVV10", "program": "dft", "energy_above_hull_meV_per_atom": 4, "magnetic_order": "antiferromagnetic"}, "notes_on_the_results": {"notes": ["The layer's gap comes out indirect, with its valence top at k = (0, 0.5) and its conduction bottom at Γ, but by under 0.1 eV, too little for the method to settle.", "In HSE06, by the DFT code, at the same positions and without spin–orbit coupling, the layer's gap is 2.67 eV. The crystal's gap in HSE06 is 2.63 eV.", "The cell given is the layer's magnetic one, with 2 times the area of its chemical cell.", "Its electrons with a Hubbard U keep the orbitals that they fill in the crystal.", "The remaining notes are on the crystal's structure and ground state.", "The crystal's relaxation moved far from the starting structure."]}, "run_times": {"this_property": ["r²SCAN+U+rVV10 single point, 7 runs (spin-polarised): from 18 s (12 atoms, 9 k-points, cell with vacuum) to 37 s (24 atoms, 3×3×3 k-mesh) on 16 vCPUs (Intel Xeon), summing to 3.4 min.", "r²SCAN+U+rVV10 relaxation in a fixed cell, 5 runs (12 atoms, 9 k-points, spin-polarised, cell with vacuum): from 14 s (4 steps) to 33 s (3 steps) on 16 vCPUs, summing to 2.1 min.", "r²SCAN+U+rVV10 single point with band energies, 2 runs (12 atoms, 9 k-points, spin-polarised, cell with vacuum): 52 s (bands at 55 k-points) and 59 s (bands at 41 k-points) on 16 vCPUs (Intel Xeon).", "HSE06 single point with band energies (12 atoms, 9 k-points, bands at 2 k-points, spin-polarised, cell with vacuum): 48 s on 32 vCPUs (Intel Xeon).", "HSE06 single point with band energies (24 atoms, 12 k-points, bands at 2 k-points, spin-polarised): 3.0 min on 16 vCPUs (Intel Xeon).", "Together these used 3.2 vCPU-hours."]}}